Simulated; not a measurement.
{"film": "amorphous In–Ga–Zn oxide (In:Ga:Zn = 2:3:1)", "defect": "one H in an oxygen vacancy", "method": "Plane-wave PAW DFT in VASP 6.6.1, with the potentials In_d, Ga_d_GW, Zn, O and H, at 450 eV, in a periodic amorphous cell of about 72 metal atoms, made self-consistent at the one k-point (¼, ¼, ¼). Each run begins with a rough one in PBEsol, which in a charged cell gives a BRMIX warning, as it starts from neutral atoms. Every run is a single point at a structure that r²SCAN relaxed in our DFT code, in a cell that a learned potential had quenched. A defect's structure is a minimum from a search about one site. It needn't be the lowest there, nor its charge the stable one. The cell has one defect for about 100 O, and a uniform background cancels any charge. Its O are matched to the perfect film's by the least movement, which also names any vacant site, and a distance from the defect is from the nearest of that site and its H. r²SCAN and LAK are meta-GGAs, and HSE06 is a screened hybrid. A hyperfine coupling, as ESR or ENDOR sees it, is between the cell's one unpaired electron and a nucleus, with the atoms at rest, scalar relativity and no spin–orbit coupling. It has an isotropic (Fermi contact) part and a dipolar one, and its principal values include both. The core's polarisation is included for O, and left out for the metals. The nuclear g-factors are 5.586 for ¹H, −0.758 for ¹⁷O, 1.231 for ¹¹⁵In, 1.344 for ⁶⁹Ga and 0.350 for ⁶⁷Zn, from PySCF's table. An atom's spin is that within its own sphere, so the atoms' spins add up to less than one, and H's small sphere holds only about 37% of a neutral H atom's. The spread is the share of the atoms over which the spin lies, by the participation ratio of their spins' sizes. The pattern's standard deviation is that in field of all the ESR lines together, resolved splittings included, from the couplings of all the cell's In, Ga and H, taken as those isotopes, over all directions, at a g of 2 and in a much greater field. It isn't one line's width, and where one nucleus gives most of it, ESR may see separate lines. In, Ga and Zn count as bonded to O within 2.65, 2.35 and 2.5 Å, and to H within 2.45, 2.2 and 2.25, and H to O within 1.3.", "film's_making": "The film is modelled by 8 cubic, periodic and stoichiometric cells of 174 atoms, with no surface and no hydrogen of their own. A learned potential cooled each from a melt, at 10 K/ps from 1,900 to 700 K, at no pressure. r²SCAN relaxed the cells to zero pressure, though a cube keeps a shear stress of about 1 GPa, and aged them: it put a vacancy (neutral, and +2) or a proton at each O, or a hydride beside each metal atom, relaxed, undid that and relaxed again, and kept any form that was over 0.04 eV lower with no O–O or metal–metal bond. A wider search can still find lower ones. A sputtered or ALD film isn't made so, and its structure may differ.", "known_errors": "Such a form is almost never the stable one, and many sites have none. Of about 2,100, 99% lay over the mean of the two neighbouring charges in HSE06, and a neutral H atom by 1.7 to 3.2 eV. In eight small radicals in r²SCAN, each element's largest principal values were on average within 3% of those of PySCF with all electrons. In another, whose spin lies in a p orbital of O, r²SCAN's isotropic part there was 50% too large, and HSE06's 4%. At a Zn with spin in its d shell, the core's term that is left out can exceed the isotropic coupling. In six defects' cells in r²SCAN, four k-points moved the largest isotropic coupling by at most 3%, though in three the gap closed, so a larger cell, which wasn't tried, might not hold the electron so. LAK's and HSE06's values are at r²SCAN's structure, and would differ at their own. No second code has repeated a film.", "lab_check": "Against the largest principal values at ten nuclei, of interstitial Zn in ZnSe, H in CaF₂, muonium in MgO and the radicals ZnH, GaO and InO, HSE06's median miss was 5%, with eight within 30%, which passes our bars of 15% and three quarters. r²SCAN's was 5%, and LAK's 6%. But the only Ga and In among them, in GaO and InO, were 46 and 68% too small in HSE06, 30 and 44% in r²SCAN, and 10 and 12% in LAK. We found no measured coupling of a vacancy, or in a film.", "series": "Hyperfine couplings: single H atoms in oxygen vacancies in amorphous In–Ga–Zn oxide (In:Ga:Zn = 2:3:1)", "cell": {"name": "cell 6, site 72", "atoms_with_no_defect": "In24 Ga36 Zn12 O102", "side_Å": 13.13, "film's_density_g/cm³": 5.81}, "charge": "0", "hydrogen_is": "H on metal", "metals_about_the_vacant_site_in_the_perfect_film": "InGa2", "atoms_within_4_Å_of_the_defect_or_described_below,_by_their_numbers_in_this_cell,_xyz_in_Å": "the vacant site: -1.18 -1.00 -1.06; H 173: 0.00 0.00 0.00; Ga 54: -2.45 -1.90 -0.14; Ga 46: -1.62 -0.32 -2.76; In 20: 1.50 0.73 1.06; In 16: 0.85 -1.75 -0.46; O 85: -0.87 -2.58 0.74; O 140: 2.24 -0.14 -1.01; O 159: 1.35 -1.34 1.77; O 147: -0.87 0.02 2.49; O 116: -2.15 1.29 -2.12; O 166: 0.38 2.23 -1.78; O 78: -0.06 -0.42 -3.68; O 151: 1.04 -2.43 -2.43; O 114: -3.45 -3.05 -1.16; O 149: -3.06 -1.10 -3.56; Ga 42: -0.45 -1.82 2.60; O 142: -3.69 -1.30 1.09; O 167: 1.86 2.84 0.62; Ga 47: -4.30 -1.85 -2.36; O 143: -4.62 -0.21 -1.51; In 15: 1.54 1.12 -3.05; O 162: 1.34 1.58 3.04; Ga 41: -1.43 3.01 -1.92; Ga 43: 0.99 3.64 -0.77", "about_this_form": ["A wider search in r²SCAN has since found a lower form at this site and charge."], "electrons": "one more than O²⁻, OH⁻, H⁻ and H₂ need", "energy_over_the_mean_of_the_two_neighbouring_charges'_forms_in_HSE06_in_dft,_which_is_positive_if_this_form_is_never_the_stable_one_eV": 1.31, "spin's_spread": {"r²SCAN": 0.047, "LAK": 0.048, "HSE06": 0.043}, "atom_with_the_most_spin_in_its_sphere": {"r²SCAN": "Ga 54", "LAK": "Ga 54", "HSE06": "Ga 54"}, "nuclei,_which_are_any_H_and_the_atoms_with_the_most_spin_or_contact_density": [{"nucleus": "¹H of atom 173", "neighbours_(and_how_many_O_each_metal_has)": "In at 1.98 Å (5 O), In at 2.00 Å (5 O); nearest O at 2.46 and 2.60 Å", "spin_in_s,_p_and_d": {"r²SCAN": "0.020 0.001 0.000", "LAK": "0.019 0.001 0.000", "HSE06": "0.017 0.001 0.000"}, "isotropic_coupling_MHz": {"r²SCAN": 79.3, "LAK": 74.6, "HSE06": 64.4}, "principal_values_MHz": {"r²SCAN": [75.6, 76.3, 86.1], "LAK": [70.7, 71.6, 81.4], "HSE06": [60.4, 61.1, 71.8]}}, {"nucleus": "⁶⁹Ga of atom 54", "neighbours": "O at 1.83, 1.85 and 1.93 Å; nearest metal Ga at 2.89 Å", "from_the_defect_Å": 1.81, "in_the_perfect_film": "O at 1.84, 1.84, 1.84 and 1.92 Å; nearest metal Ga at 2.93 Å", "moved_from_there_Å": 0.12, "spin_in_s,_p_and_d": {"r²SCAN": "0.077 0.089 0.009", "LAK": "0.077 0.086 0.008", "HSE06": "0.078 0.091 0.011"}, "isotropic_coupling_MHz": {"r²SCAN": 1492, "LAK": 1499, "HSE06": 1474}, "principal_values_MHz": {"r²SCAN": [1431, 1434, 1612], "LAK": [1434, 1436, 1625], "HSE06": [1412, 1414, 1598]}}, {"nucleus": "¹⁷O of atom 114", "neighbours_(and_how_many_O_each_metal_has)": "Ga at 1.83 Å (3 O), Ga at 1.90 Å (4 O), In at 2.48 Å (6 O)", "from_the_defect_Å": 3.06, "in_the_perfect_film": "Ga at 1.84 Å (4 O), Ga at 1.90 Å (4 O), In at 2.43 Å (6 O)", "moved_from_there_Å": 0.06, "spin_in_s,_p_and_d": {"r²SCAN": "0.004 0.076 0.000", "LAK": "0.004 0.079 0.000", "HSE06": "0.004 0.073 0.000"}, "isotropic_coupling_MHz": {"r²SCAN": -35.7, "LAK": -38.9, "HSE06": -33.1}, "principal_values_MHz": {"r²SCAN": [-20.0, -20.7, -66.3], "LAK": [-23.9, -24.3, -68.4], "HSE06": [-17.7, -18.5, -63.2]}}, {"nucleus": "⁶⁹Ga of atom 46", "neighbours": "O at 1.81, 1.81 and 1.83 Å; nearest metal Ga at 3.12 Å", "from_the_defect_Å": 1.88, "in_the_perfect_film": "O at 1.83, 1.84, 1.85 and 1.85 Å; nearest metal Ga at 3.14 Å", "moved_from_there_Å": 0.07, "spin_in_s,_p_and_d": {"r²SCAN": "0.020 0.044 0.012", "LAK": "0.018 0.041 0.012", "HSE06": "0.020 0.046 0.012"}, "isotropic_coupling_MHz": {"r²SCAN": 366, "LAK": 342, "HSE06": 354}, "principal_values_MHz": {"r²SCAN": [332, 333, 434], "LAK": [306, 307, 415], "HSE06": [319, 321, 423]}}, {"nucleus": "¹⁷O of atom 85", "neighbours_(and_how_many_O_each_metal_has)": "Ga at 1.93 Å (3 O), Zn at 1.97 Å (4 O), Ga at 2.05 Å (5 O), In at 2.25 Å (5 O)", "from_the_defect_Å": 2.41, "in_the_perfect_film": "Zn at 1.92 Å (4 O), Ga at 1.92 Å (4 O), Ga at 1.97 Å (5 O), In at 2.28 Å (6 O)", "moved_from_there_Å": 0.18, "spin_in_s,_p_and_d": {"r²SCAN": "0.005 0.037 0.000", "LAK": "0.005 0.039 0.000", "HSE06": "0.006 0.036 0.000"}, "isotropic_coupling_MHz": {"r²SCAN": -49.8, "LAK": -50.8, "HSE06": -50.1}, "principal_values_MHz": {"r²SCAN": [-42.0, -42.1, -65.2], "LAK": [-43.0, -43.4, -66.0], "HSE06": [-42.2, -42.3, -65.9]}}, {"nucleus": "¹¹⁵In of atom 20", "neighbours": "O at 2.17, 2.18, 2.19, 2.21 and 2.36 Å; H at 1.98 Å; nearest metal In at 2.98 Å", "from_the_defect_Å": 1.98, "in_the_perfect_film": "O at 2.11, 2.13, 2.13, 2.18 and 2.19 Å; nearest metal Ga at 2.95 Å", "moved_from_there_Å": 0.29, "spin_in_s,_p_and_d": {"r²SCAN": "0.007 0.009 0.003", "LAK": "0.007 0.009 0.002", "HSE06": "0.008 0.008 0.002"}, "isotropic_coupling_MHz": {"r²SCAN": 209, "LAK": 190, "HSE06": 208}, "principal_values_MHz": {"r²SCAN": [198, 199, 230], "LAK": [179, 180, 211], "HSE06": [198, 198, 229]}}, {"nucleus": "¹¹⁵In of atom 16", "neighbours": "O at 2.09, 2.11, 2.20, 2.25 and 2.32 Å; H at 2.00 Å; nearest metal In at 2.98 Å", "from_the_defect_Å": 2.0, "in_the_perfect_film": "O at 2.09, 2.12, 2.16, 2.18, 2.28 and 2.30 Å; nearest metal Ga at 3.06 Å", "moved_from_there_Å": 0.19, "spin_in_s,_p_and_d": {"r²SCAN": "-0.004 -0.002 0.002", "LAK": "-0.005 -0.003 0.002", "HSE06": "-0.004 -0.001 0.002"}, "isotropic_coupling_MHz": {"r²SCAN": -111, "LAK": -112, "HSE06": -105}, "principal_values_MHz": {"r²SCAN": [-104, -113, -117], "LAK": [-105, -114, -119], "HSE06": [-97, -108, -110]}}], "ESR_pattern's_standard_deviation_mT": {"whole": {"r²SCAN": 66.3, "LAK": 65.7, "HSE06": 65.4}, "without_the_nucleus_that_adds_most": {"r²SCAN": 28.8, "LAK": 26.8, "HSE06": 28.2}}, "run_times": ["r²SCAN single point with spin, and hyperfine couplings, in VASP (174 atoms): 2,218 s on 16 vCPUs (AMD EPYC).", "LAK single point with spin, and hyperfine couplings, in VASP (174 atoms): 2,459 s on 16 vCPUs (Intel Xeon).", "HSE06 single point with spin, and hyperfine couplings, in VASP (174 atoms): 2,896 s on 32 vCPUs (Intel Xeon)."]}